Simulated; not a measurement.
{"formula": "SrCaMn2O6", "space_group": "Pmc2_1", "property": "orbital make-up of the electronic states", "method": {"name": "r²SCAN+U (U = 1.7 eV on Mn), with Löwdin's projections of the states", "program": "our DFT code", "known_error": "In our tests on eleven compounds of Cr to Ni, VASP's U, which acts on other orbitals than our DFT code's, gave the d states 1 to 9 points more of the valence edge, in one made the lowest empty state another band's, and moved the d states' centre up by up to 0.4 eV and the anion's p down by up to 0.6 in the five where those were compared, while another choice of orbitals often changes a share by 10 to 60% of itself."}, "notes": ["Our DFT code projects the states on free atoms' orbitals, made orthogonal by Löwdin's method, and our own script averages over energy, so counts and shares are approximate.", "A shell's centre is the mean energy of the middle 80% of its filled states, over all its element's atoms, and its marks are the means around their 10% and 90% points. Its count includes its share of the bonds, so a formally empty shell has one too.", "What a shell has below the lowest energy that is counted, as in the 2s bands of N, O and F, is left out, so its count can be short.", "Energies are from the valence-band top, and states are counted down to −12 eV. A shell may have gaps between its marks, so its centre is a mean and needn't be a level. Weight in a distant band can pull a mark far out, and the centre too.", "The U lowers the filled states of the shell that it acts on and raises the empty ones, so these figures depend on its size.", "The shares of the highest filled and the lowest empty state are means over any states that are degenerate with them. Those within 0.3 eV can differ, since a flatter band nearby can outweigh that state.", "The rest of the states lies in shells that aren't named, such as most elements' outer s, or in no orbital, as between the atoms. Most metals' empty p shells aren't projected on, so their neighbours' counts and shares take in part of that weight.", "The empty d shells of Sr and Ca are projected on for the shares, and not for the counts.", "The d shells of Sr and Ca are wide enough to take in part of the neighbours' states, so their weight in the filled states can be too high.", "The remaining notes are on the crystal's structure and ground state.", "In our tests on oxides, the gap in r²SCAN with a U missed measured ones by 0.5 eV on average, and was about as often too wide as too narrow.", "r²SCAN+U can choose the wrong magnetic order, or give one to a crystal that really has none."], "structure": {"cell": {"a": 7.527, "b": 5.333, "c": 5.313}, "sites": [["Sr", "2a", 0, 0.2468, 0], ["Ca", "2b", 0.5, 0.2517, 0.0373], ["Mn", "4c", 0.2546, 0.2489, 0.5149], ["O", "2a", 0, 0.2899, 0.5135], ["O", "2b", 0.5, 0.1909, 0.5048], ["O", "4c", 0.2327, 0.0239, 0.2395], ["O", "4c", 0.2841, 0.4753, 0.7881]], "relaxed_in": "r²SCAN+U (U = 1.7 eV on Mn)", "starting_structure": "a calculated one from the Materials Project"}, "values": {"filled_shells": {"Mn 3d": {"electrons_per_atom": 4.8, "centre_eV": -4.06, "lower_mark_eV": -5.4, "upper_mark_eV": -1.0}, "O 2p": {"electrons_per_atom": 5.1, "centre_eV": -2.31, "lower_mark_eV": -5.1, "upper_mark_eV": -0.4}}, "shares_within_0.3_eV_of_the_valence_band_top_percent": {"O 2p": 91, "Mn 3d": 5, "Ca 3d": 1, "Sr 4d": 1, "the rest": 1}, "shares_within_0.3_eV_of_the_conduction_band_bottom_percent": {"Mn 3d": 75, "O 2p": 16, "the rest": 9}, "shares_of_the_highest_filled_state_percent": {"O 2p": 95, "Mn 3d": 2, "Ca 3d": 1, "Sr 4d": 1, "the rest": 1}, "shares_of_the_lowest_empty_state_percent": {"Mn 3d": 81, "O 2p": 10, "the rest": 9}}, "ground_state": {"method": "r²SCAN+U", "program": "our DFT code", "energy_above_hull_meV_per_atom": 40, "magnetic_order": "antiferromagnetic"}, "run_times": {"this_property": ["Our DFT code, r²SCAN+U single point with density of states, 2 runs (20 atoms, 100 k-points, 968-point k-mesh for the density of states, spin-polarised): 2.6 to 3.1 min each on 16 vCPUs (AMD EPYC).", "Of these, the runs added for the analysis of the shells (methods run: r²SCAN+U) used 41 vCPU-minutes.", "Of these, the runs added for the analysis of the band edges (methods run: r²SCAN+U) used 50 vCPU-minutes.", "A calculation may also rest on runs that weren't added for it."]}}